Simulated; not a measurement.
{"formula": "BaCaZnS3", "space_group": "Cmcm", "property": "relaxed structure and formation energy", "method": {"name": "r²SCAN", "program": "dft", "known_error": "On compounds other than oxides and halides in our tests, it missed measured formation enthalpies by 0.06 eV per atom and volumes by 1.6% on average. Its competing phases and elements may have used any of our builds. Put on one zero, their energies agreed within 0.13 meV per atom in nine of ten, but about one magnetic run in fifty ended in another state."}, "notes": ["A learned potential took the relaxation's first steps, and DFT finished it. No distortion of lower symmetry was looked for, except any that an order of spins or orbitals brings, so the crystal may be unstable against one.", "The hull is built from a list of measured and predicted phases of these elements, in the same method. Most of those were relaxed by a learned potential and then loosely by DFT, which in a few left the potential's cell as it was.", "A label such as S1 counts that element's sites, in the structure's order.", "The formation energy is relative to bcc Ba, fcc Ca, hcp Zn and orthorhombic S₈.", "Our list of phases has no other structure of this formula, so none was compared.", "The gap in r²SCAN is typically 20 to 30% too narrow, by our tests."], "caution": "Some of these results are doubtful; see the notes after them.", "values": {"formation_energy_eV_per_atom": -1.941, "energy_above_hull_meV_per_atom": 23, "cohesive_energy_eV_per_atom": 4.35, "band_gap_eV": 2.56, "gap_is_direct": false, "least_direct_gap_eV": 2.71, "density_g_per_cm3": 3.81, "volume_Å3_per_atom": 24.62, "magnetic_order": "none", "dimensions_of_bonding": 3, "is_polar": false, "nearest_neighbours_Å": {"Zn–S": 2.3, "Ca–S": 2.8, "Ba–S": 3.21}, "neighbours": {"Ba": "8 S (2 at 3.21, 4 at 3.23 and 2 at 3.76 Å) and 2 Zn at 3.62 Å [1 more S at 4.35 Å]", "Ca": "6 S (2 at 2.80 and 4 at 2.84 Å) [CaS₆ octahedron, angles 87 to 93°]", "Zn": "4 S (2 at 2.30 and 2 at 2.45 Å) [ZnS₄ tetrahedron]", "S1": "2 Zn at 2.45 Å (112° apart), 2 Ca at 2.80 Å and 2 Ba at 3.21 Å", "S2": "1 Zn at 2.30 Å, 2 Ca at 2.84 Å and 3 Ba (2 at 3.23 and 1 at 3.76 Å)"}, "shortest_distances_of_other_pairs_Å": {"Ca–Zn": 3.38}, "lowest_mixture_of_other_formulas": [{"formula": "Ba2ZnS3", "space_group": "Pnma", "share_of_atoms": 0.5, "formation_energy_eV_per_atom": -1.961, "structure_is_from": "OQMD"}, {"formula": "CaS", "space_group": "Fm-3m", "share_of_atoms": 0.333, "formation_energy_eV_per_atom": -2.461, "structure_is_from": "the Materials Project"}, {"formula": "ZnS", "space_group": "F-43m", "share_of_atoms": 0.167, "formation_energy_eV_per_atom": -0.982, "structure_is_from": "the Materials Project"}], "energy_above_that_mixture_meV_per_atom": 23}, "structure": {"cell": {"a": 4.081, "b": 13.657, "c": 10.604}, "sites": [["Ba", "4c", 0, 0.2538, 0.25], ["Ca", "4a", 0, 0, 0], ["Zn", "4c", 0, 0.5349, 0.25], ["S", "4c", 0, 0.935, 0.25], ["S", "8f", 0, 0.3671, 0.5731]], "relaxed_in": "r²SCAN", "before_relaxation": {"source": "a calculated one from the Open Quantum Materials Database", "space_group": "Cmcm", "cell": {"a": 4.096, "b": 13.737, "c": 10.648}, "sites": [["Ba", "4c", 0, 0.2525, 0.25], ["Ca", "4a", 0, 0, 0], ["Zn", "4c", 0, 0.534, 0.25], ["S", "4c", 0, 0.9336, 0.25], ["S", "8f", 0, 0.3675, 0.5729]]}}, "notes_on_the_results": {"notes": ["In a separate calculation of its elastic constants at 0 K, a strain lowered the structure's energy, so it came out mechanically unstable. These values are for it undistorted.", "Through its 8 S, Ba shares faces with 2 Ba, edges with 4 Ba, 6 Ca and 3 Zn, and corners with 4 Ca and 4 Zn. Through its 6 S, Ca shares edges with 6 Ba, 2 Ca and 4 Zn, and corners with 4 Ba and 2 Ca (Ca–S–Ca 143°). Through its 4 S, Zn shares edges with 3 Ba and 4 Ca, and corners with 4 Ba and 2 Zn (Zn–S–Zn 112°).", "No moments survive from a start with parallel spins.", "The band gap is indirect, from Γ to the zone-boundary point k = (0, 1, 0). The least direct gap lies at the zone-boundary point k = (0, 1, 0). Here k is in the reciprocal axes of the conventional cell."]}, "run_times": {"relaxation_and_ground_state": ["The learned potential PET-MAD, first guess at the structure, which DFT may not use (12 atoms): 17 s on 4 vCPUs (Intel Xeon).", "r²SCAN single point, 2 runs (12 atoms): 18 s (144 k-points) and 21 s (48 k-points, spin-polarised) on 4 vCPUs (AMD EPYC).", "r²SCAN relaxation (12 atoms, 48 k-points, 5 steps): 20 s on 4 vCPUs (AMD EPYC).", "r²SCAN single point with band energies, 2 runs (12 atoms, 48 k-points): 10 s (bands at 8 k-points) and 20 s (bands at 52 k-points) on 4 vCPUs (AMD EPYC).", "Together these used 7.1 vCPU-minutes."]}}